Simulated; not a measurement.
{"formula": "Ag2Te3", "space_group": "R-3m", "property": "plasma frequency and Fermi velocity", "method": {"name": "r²SCAN+rVV10", "program": "The DFT code and BoltzTraP2 26.3.1", "known_error": "In our tests on 28 metals, its plasma frequencies missed the measured ones by 13% in the median and were mostly too high, most of all in the magnets Fe and FeSn, at 1.7 and 2.6 times the measured."}, "notes": ["BoltzTraP2 interpolated the bands from 3266 irreducible k-points. The sums over the Fermi surface are at 300 K, without spin–orbit coupling. The plasma frequency is Drude's, unscreened. All electrons are taken to have one mean free path λ, which isn't calculated. Correlations that make electrons heavier are left out."], "structure": {"cell": {"a": 4.167, "c": 25.335}, "sites": [["Ag", "6c", 0, 0, 0.3982], ["Te", "3a", 0, 0, 0], ["Te", "6c", 0, 0, 0.2076]], "relaxed_in": "r²SCAN+rVV10", "starting_structure": "a calculated one from the Alexandria database"}, "values": {"plasma_frequency_eV": 5.8, "rms_fermi_velocity_1e5_m_per_s": 7.91, "resistivity_times_mean_free_path_1e-16_ohm_m2": 12.1, "lowest_plasma_frequency_eV": 5.76, "highest_plasma_frequency_eV": 5.89, "resistivity_times_mean_free_path_along_best_axis_1e-16_ohm_m2": 11.7, "resistivity_times_mean_free_path_along_worst_axis_1e-16_ohm_m2": 12.3}, "ground_state": {"method": "r²SCAN+rVV10", "program": "dft", "energy_above_hull_meV_per_atom": 59, "magnetic_order": "none"}, "notes_on_the_results": {"notes": ["The plasma frequency is 5.76 eV in the ab plane and 5.89 along c, with a root mean square of 5.80. On their own k-mesh, these sums have 0.52 states per eV and atom at the Fermi level.", "The resistivity times λ is 12.3 × 10⁻¹⁶ Ω m² in the ab plane and 11.7 along c, with a harmonic mean of 12.1."]}, "run_times": {"this_property": ["r²SCAN+rVV10 single point with band energies (5 atoms, 432 k-points, bands at 80 k-points): 11 s on 4 vCPUs (AMD EPYC).", "r²SCAN+rVV10 single point with band energies, 9 runs (5 atoms, 432 k-points): from 6 s (bands at 320 k-points) to 23 s (bands at 1,633 k-points) on 16 vCPUs (AMD EPYC), summing to 2.0 min.", "BoltzTraP2, band interpolation and Boltzmann transport, 4 runs (5 atoms, 5 bands): from 11 s (198 irreducible k-points) to 26 s (1,456 irreducible k-points) on 4 vCPUs (AMD EPYC), summing to 61 s.", "BoltzTraP2, band interpolation and Boltzmann transport (5 atoms, 5 bands, 3,266 irreducible k-points): 47 s on 32 vCPUs (Intel Xeon).", "Together these used 61 vCPU-minutes."]}}